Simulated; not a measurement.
{"formula": "Bi3GaSb2O11", "space_group": "Pc", "property": "relaxed structure and formation energy", "method": {"name": "r²SCAN", "program": "dft", "known_error": "On oxides and halides in our tests, it missed measured formation enthalpies by 0.07 eV per atom and volumes by 1% on average. Its competing phases and elements may have used any of our builds. Put on one zero, their energies agreed within 0.13 meV per atom in nine of ten, but about one magnetic run in fifty ended in another state."}, "notes": ["The values with spin–orbit coupling rest on a further run, with no atom moved. All the others leave it out. In our tests on four compounds of Pb, formation energies lay 0.12 eV per atom below measured enthalpies on average without the coupling, and 0.03 below with it.", "The hull is built from a list of measured and predicted phases of these elements, in the same method. Most of those were relaxed by a learned potential and then loosely by DFT, which in a few left the potential's cell as it was.", "Without spin–orbit coupling, which lowers free atoms of Tl, Pb, Bi and Po, the cohesive energy is too high.", "A label such as Bi1 counts that element's sites, in the structure's order.", "Our list of phases has no other structure of this formula, so none was compared.", "The relaxed crystal is itself among the listed phases, one from the Materials Project.", "With spin–orbit coupling a gap in r²SCAN is usually too narrow, so it needn't be nearer the real one than the gap without."], "caution": "Some of these results are doubtful; see the notes after them.", "structure": {"cell": {"a": 9.49, "b": 9.54, "c": 13.471, "beta": 134.91}, "sites": [["Bi", "2a", 0, 0.012, 0], ["Bi", "2a", 0.0296, 0.3607, 0.6136], ["Bi", "2a", 0.223, 0.0895, 0.857], ["Bi", "2a", 0.4808, 0.4886, 0.4809], ["Bi", "2a", 0.7024, 0.1404, 0.6101], ["Bi", "2a", 1.0013, 0.3987, 0.8577], ["Ga", "2a", 0.1554, 0.2568, 0.2384], ["Ga", "2a", 0.326, 0.2487, 0.5684], ["Sb", "2a", 0.4877, 0.4091, 0.2313], ["Sb", "2a", 0.4867, 0.0919, 0.2308], ["Sb", "2a", 0.644, 0.2511, 0.8855], ["Sb", "2a", 0.8448, 0.2458, 0.238], ["O", "2a", 0.0397, 0.2455, 0.4465], ["O", "2a", 0.2013, 0.3478, 0.8376], ["O", "2a", 0.2712, 0.0917, 0.2256], ["O", "2a", 0.2862, 0.4166, 0.2388], ["O", "2a", 0.3204, 0.036, 0.5694], ["O", "2a", 0.3369, 0.4639, 0.5695], ["O", "2a", 0.3497, 0.2508, 0.0949], ["O", "2a", 0.3484, 0.2568, 0.7274], ["O", "2a", 0.3729, 0.2608, 0.4486], ["O", "2a", 0.6308, 0.2501, 0.0261], ["O", "2a", 0.626, 0.2498, 0.3684], ["O", "2a", 0.6234, 0.2436, 0.7268], ["O", "2a", 0.6549, 0.4606, 0.8913], ["O", "2a", 0.6481, 0.0393, 0.8896], ["O", "2a", 0.6964, 0.4058, 0.2275], ["O", "2a", 0.7005, 0.0883, 0.2324], ["O", "2a", 0.7889, 0.356, 0.6312], ["O", "2a", 0.9368, 0.2401, 0.0249], ["O", "2a", 0.9885, 0.141, 0.6323], ["O", "2a", 0.9857, 0.1533, 0.837], ["O", "2a", 1.0124, 0.1105, 0.2471], ["O", "2a", 1.0001, 0.3906, 0.2459]], "relaxed_in": "r²SCAN", "before_relaxation": {"source": "a calculated one from the Materials Project", "space_group": "Pc", "cell": {"a": 9.543, "b": 9.62, "c": 13.556, "beta": 134.67}, "sites": [["Bi", "2a", 0, 0.0003, 0], ["Bi", "2a", 0.0005, 0.3818, 0.6169], ["Bi", "2a", 0.2406, 0.115, 0.8629], ["Bi", "2a", 0.4671, 0.4808, 0.4844], ["Bi", "2a", 0.7191, 0.1236, 0.6137], ["Bi", "2a", 0.9775, 0.3803, 0.8658], ["Ga", "2a", 0.1456, 0.2489, 0.2427], ["Ga", "2a", 0.3254, 0.2481, 0.5783], ["Sb", "2a", 0.4802, 0.4098, 0.2375], ["Sb", "2a", 0.4819, 0.0904, 0.2379], ["Sb", "2a", 0.6424, 0.2507, 0.8946], ["Sb", "2a", 0.8381, 0.2502, 0.2428], ["O", "2a", 0.0339, 0.2435, 0.4528], ["O", "2a", 0.1901, 0.3512, 0.843], ["O", "2a", 0.2653, 0.0845, 0.2326], ["O", "2a", 0.277, 0.4158, 0.2448], ["O", "2a", 0.3163, 0.0356, 0.5746], ["O", "2a", 0.3248, 0.4636, 0.575], ["O", "2a", 0.3449, 0.2503, 0.1006], ["O", "2a", 0.3478, 0.2482, 0.7406], ["O", "2a", 0.3643, 0.2576, 0.4533], ["O", "2a", 0.6139, 0.25, 0.0292], ["O", "2a", 0.6193, 0.2497, 0.3751], ["O", "2a", 0.6266, 0.2512, 0.7389], ["O", "2a", 0.6494, 0.464, 0.9032], ["O", "2a", 0.6506, 0.0358, 0.9027], ["O", "2a", 0.6938, 0.4117, 0.2368], ["O", "2a", 0.6985, 0.0872, 0.2413], ["O", "2a", 0.7802, 0.3522, 0.636], ["O", "2a", 0.9358, 0.2442, 0.0275], ["O", "2a", 0.9827, 0.1484, 0.6356], ["O", "2a", 0.9861, 0.1482, 0.8428], ["O", "2a", 0.9874, 0.1084, 0.2402], ["O", "2a", 0.9888, 0.3923, 0.2426]]}}, "values": {"formation_energy_eV_per_atom": -1.575, "energy_above_hull_meV_per_atom": 0, "cohesive_energy_eV_per_atom": 4.28, "band_gap_eV": 3.44, "gap_is_direct": false, "least_direct_gap_eV": 3.51, "density_g_per_cm3": 8.58, "volume_Å3_per_atom": 12.7, "magnetic_order": "none", "formation_energy_with_spin_orbit_eV_per_atom": -1.484, "band_gap_with_spin_orbit_eV": 3.11, "least_direct_gap_with_spin_orbit_eV": 3.13, "dimensions_of_bonding": 3, "is_polar": true, "nearest_neighbours_Å": {"Ga–O": 1.94, "Sb–O": 1.97, "Bi–O": 2.15}, "neighbours": {"Bi1 and Bi4": "8 O at 2.31 to 2.74 Å [BiO₈ cube]", "Bi2, Bi3 and Bi5": "7 O at 2.16 to 2.98 Å [more O from 3.08 Å]", "Bi6": "9 O at 2.15 to 3.11 Å [1 more O at 3.53 Å]", "Ga1 and Ga2": "6 O at 1.94 to 2.06 Å [GaO₆ octahedron, angles 82 to 107°]", "Sb1, Sb2, Sb3 and Sb4": "6 O at 1.97 to 2.02 Å [SbO₆ octahedron, angles 81 to 103°]", "O1, O4 and O5": "1 Ga at 1.94 to 2.03 Å, 1 Sb at 1.97 to 1.99 Å (Ga–O–Sb 123 to 129°) and 2 Bi at 2.45 to 2.74 Å", "O2, O17, O19 and O20": "4 Bi at 2.15 to 2.51 Å", "O3 and O6": "1 Sb at 1.97 to 2.00 Å, 1 Ga at 2.00 to 2.06 Å (Sb–O–Ga 127 to 128°) and 2 Bi (1 at 2.32 to 2.38 and 1 at 2.68 to 2.73 Å)", "O7 and O11": "2 Sb at 1.99 to 2.00 Å (98 to 99° apart) and 2 Bi at 2.87 to 2.98 Å", "O8, O18, O21 and O22": "1 Sb at 1.97 to 1.99 Å, 1 Ga at 2.00 to 2.04 Å (Sb–O–Ga 95 to 133°) and 1 Bi at 2.34 to 2.51 Å", "O9": "2 Ga at 1.96 and 2.01 Å (124° apart) and 2 Bi at 2.31 and 2.50 Å", "O10, O13 and O14": "2 Sb at 1.97 to 2.02 Å (127 to 132° apart) and 1 Bi at 2.53 to 2.72 Å", "O12": "1 Ga at 2.00 Å, 1 Sb at 2.01 Å (Ga–O–Sb 98°) and 2 Bi at 2.38 and 3.04 Å", "O15 and O16": "2 Sb at 2.00 to 2.02 Å (130 to 131° apart) and 2 Bi at 2.58 to 2.79 Å"}, "shortest_distances_of_other_pairs_Å": {"Ga–Sb": 2.95, "Sb–Sb": 3.03, "Bi–Ga": 3.29, "Bi–Sb": 3.36, "Bi–Bi": 3.45, "Ga–Ga": 3.5}, "lowest_mixture_of_other_formulas": [{"formula": "BiSbO4", "space_group": "C2/c", "share_of_atoms": 0.618, "formation_energy_eV_per_atom": -1.516, "structure_is_from": "the Materials Project"}, {"formula": "Bi2Ga4O9", "space_group": "Pbam", "share_of_atoms": 0.221, "formation_energy_eV_per_atom": -1.841, "structure_is_from": "the Materials Project"}, {"formula": "Bi3SbO7", "space_group": "P-1", "share_of_atoms": 0.162, "formation_energy_eV_per_atom": -1.423, "structure_is_from": "the Materials Project"}], "energy_above_that_mixture_meV_per_atom": -2}, "measured": ["Measured on Bi3GaSb2O11 (cubic, Pn-3): density 8.67 g/cm³ (calculated from X-ray cell).", "Measured on Bi3GaSb2O11 (cubic, Pn-3): density 8.66 g/cm³ (experimental).", "Measured on Bi3GaSb2O11 (cubic, Pn-3): density 8.66 g/cm³ (directly measured density)."], "notes_on_the_results": {"notes": ["DFT reaches this structure both by itself and after a learned potential has taken the relaxation's first steps. No distortion of lower symmetry was looked for, except any that an order of spins or orbitals brings, so the crystal may be unstable against one.", "Through its 7 to 9 O, each Bi shares faces with 0 to 2 Bi, edges with 3 to 5 Bi, 0 to 2 Ga and 0 to 4 Sb, and corners with 0 to 2 Bi, 0 to 4 Ga and 0 to 5 Sb. Through its 6 O, Ga1 shares edges with 3 Bi and 1 Sb, and corners with 4 Bi, 1 Ga (Ga–O–Ga 124°) and 3 Sb. Through its 6 O, Ga2 shares edges with 4 Bi and 1 Sb, and corners with 3 Bi, 1 Ga (Ga–O–Ga 124°) and 3 Sb. Through their 6 O, Sb1 and Sb2 each share edges with 3 Bi and 1 Sb, and corners with 5 Bi, 2 Ga and 2 Sb (Sb–O–Sb 127 to 131°). Through its 6 O, Sb3 shares edges with 3 Bi and 1 Ga, and corners with 2 Bi, 1 Ga and 3 Sb (Sb–O–Sb 127 to 132°). Through its 6 O, Sb4 shares edges with 3 Bi and 1 Ga, and corners with 3 Bi, 1 Ga and 3 Sb (Sb–O–Sb 130 to 132°).", "The formation energy is relative to rhombohedral Bi, α-Ga, rhombohedral Sb and O₂ molecules.", "No moments survive from a start with parallel spins.", "The band gap is indirect, from the zone-boundary point k = (0.5, 0.5, −1) to the zone-boundary point k = (0.5, 0, −1). The least direct gap lies at a point near k = (0.44, 0, −0.34). Here k is in the reciprocal axes of the conventional cell.", "Its band edges weren't searched for again with spin–orbit coupling, so its gap with that may be too wide.", "Without spin–orbit coupling, a wide gap in r²SCAN of an oxide of Bi is typically within about 10% of the measured edge of absorption."]}, "run_times": {"relaxation_and_ground_state": ["The learned potential PET-MAD, first guess at the structure, which DFT may not use (68 atoms): 28 s on 4 vCPUs (AMD EPYC).", "r²SCAN single point, 2 runs (68 atoms, 16 k-points, spin-polarised): 99 s to 2.8 min each on 4 vCPUs (Intel Xeon 6975P-C).", "r²SCAN single point (68 atoms, 54 k-points): 5 s on one H100 GPU.", "r²SCAN relaxation, 2 runs (68 atoms, 7 steps): 5 s (8 k-points) and 5 s (16 k-points) on one H100 GPU.", "r²SCAN single point with band energies, 3 runs (68 atoms, 16 k-points): from 86 s (bands at 19 k-points) to 4.1 min (bands at 57 k-points) on 16 vCPUs (Intel Xeon), summing to 7.7 min.", "r²SCAN single point (68 atoms, 8 k-points): 16 s on 16 vCPUs (Intel Xeon).", "r²SCAN+SOC single point with band energies (68 atoms, 8 k-points, bands at 12 k-points): 3.3 min on 16 vCPUs (Intel Xeon).", "Together these used 3.3 vCPU-hours and 15 s of an H100."]}}